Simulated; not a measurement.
{"formula": "Y2CoInC", "space_group": "P4/mmm", "property": "magnetic ground state among collinear orders", "method": {"name": "r²SCAN", "program": "dft", "known_error": "On metals of V to Ni other than oxides and halides in our tests, it told rightly whether a magnet has a net moment or is an antiferromagnet in 82 of 96, made strong magnets' net moments 14% too large on average, and gave moments to 13 of 22 that have no magnetic order. Its competing phases and elements may have used any of our builds. Put on one zero, their energies agreed within 0.13 meV per atom in nine of ten, but about one magnetic run in fifty ended in another state."}, "notes": ["The moments are spins alone, and a site's is that within a sphere whose radius is about 0.4 of its atom's shortest bond.", "r²SCAN puts the magnetic metals Cr, Fe and Co too low in energy beside many of their compounds, so one that has been made can seem unstable, most of all where that element is among its competing phases.", "Plain r²SCAN's moments in the antiferromagnetic metals that we tested were about right where the measured ones are large, but 1 to 2 μB too high where those are about 2 μB or less. Plain r²SCAN also gives moments, small or large, to many metals that have no magnetic order."], "caution": "Some of these results are doubtful; see the notes after them.", "structure": {"cell": {"a": 5.114, "c": 3.715}, "sites": [["Y", "2e", 0, 0.5, 0.5], ["Co", "1a", 0, 0, 0], ["In", "1c", 0.5, 0.5, 0], ["C", "1b", 0, 0, 0.5]], "relaxed_in": "r²SCAN", "starting_structure": "a calculated one from the Alexandria database"}, "values": {"magnetic_order": "antiferromagnetic", "kind_of_order_is_decided_in_this_method": true, "net_moment_μB_per_formula_unit": 0.0, "site_moments_μB": {"Co": [1.59, -1.59], "In": [0.06, -0.06]}, "list_of_orders": [{"order": "the ground state's order (spins opposed in all of the Co–Co pairs at 3.77 Å, none at 5.07 Å and none at 7.16 Å)", "energy_meV_per_magnetic_atom": -64}, {"order": "spins opposed in all of the Co–Co pairs at 3.77 Å, 1/4 at 5.07 Å and half at 7.16 Å", "energy_meV_per_magnetic_atom": -59}, {"order": "spins opposed in all of the Co–Co pairs at 3.77 Å, half at 5.07 Å and all at 7.16 Å", "energy_meV_per_magnetic_atom": -59}, {"order": "spins opposed in all of the Co–Co pairs at 3.77 Å, 3/4 at 5.07 Å and half at 7.16 Å", "energy_meV_per_magnetic_atom": -55}, {"order": "parallel spins", "energy_meV_per_magnetic_atom": 0}]}, "ground_state": {"method": "r²SCAN", "program": "dft", "energy_above_hull_meV_per_atom": 89}, "notes_on_the_results": {"notes": ["By their coarse meshes of k-points, the list's energies can be several meV off.", "Spins are opposed in all of the Co–Co pairs at 3.71 Å and in none at 5.11 Å. The spins form alternating (001) layers, 3.7 Å apart.", "This is the lowest state found from ten collinear starts. The list's distances and energies, per Co, are from rougher runs with fewer k-points, on the structure relaxed from parallel spins. With the two compared states relaxed and with the full k-points, this state lies 77 meV per Co below parallel spins. The list leaves out further states, from −50 up."]}}